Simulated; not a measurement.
{"formula": "PdGeS3", "space_group": "C2/m", "property": "Seebeck coefficient against doping and temperature", "of": {"carriers": "holes"}, "method": {"name": "Boltzmann equation at a constant relaxation time, on r²SCAN's bands with spin–orbit coupling and without rVV10", "program": "The DFT code and BoltzTraP2 26.3.1", "known_error": "In our only tests with gaps over 1 eV in r²SCAN, on three oxides and TiCoSb, whose gaps reach 2.2 eV, it fell short of all 14 measured coefficients, typically by a third. Our checks add no k-points between the lines that a note describes, so a value can occasionally be off by several times what they show, above all where many bands cross near an edge, as in a supercell."}, "notes": ["Each mass is that of one parabolic band with as many holes and the same conductivity or Seebeck coefficient.", "The values without an axis are for grains of all orientations side by side. In so low a symmetry the axes are the conductivity's principal ones, which are found anew at each doping and temperature.", "While one sign of carrier conducts, the coefficient depends on how the relaxation time changes with energy, and not on its length. The second set of values has scattering in proportion to the density of states, which in doped crystals missed measurements by more, nearly always falling short, and sometimes had the wrong sign.", "Doping only moves the Fermi level in the static crystal's bands, which is crude at 10²¹ per cm³. Phonon drag and polarons are left out, and whether the crystal can be so doped or so heated isn't calculated.", "The remaining notes are on the crystal's structure and ground state.", "The gap in r²SCAN+rVV10 is typically 20 to 30% too narrow, by our tests."], "caution": "Some of these results are doubtful; see the notes after them.", "structure": {"cell": {"a": 14.185, "b": 3.462, "c": 9.102, "beta": 106.76}, "sites": [["Pd", "4i", 0.1137, 0, 0.4724], ["Ge", "4i", 0.4145, 0, 0.1917], ["S", "4i", 0.1289, 0, 0.9679], ["S", "4i", 0.3227, 0, 0.3543], ["S", "4i", 0.4221, 0, 0.7073]], "relaxed_in": "r²SCAN+rVV10", "starting_structure": "a calculated one from the Materials Project"}, "values": {"net_doping_per_cm3": [1e+18, 1e+19, 1e+20, 1e+21], "seebeck_coefficient_microvolt_per_K": {"300 K": [555, 359, 176, 75], "600 K": [674, 476, 285, 132], "900 K": [726, 547, 352, 175]}, "seebeck_coefficient_with_scattering_by_density_of_states_microvolt_per_K": {"300 K": [502, 305, 121, -4], "600 K": [591, 393, 199, 38], "900 K": [622, 457, 262, 86]}, "seebeck_coefficient_by_axis_microvolt_per_K": {"best conducting": {"300 K": [561, 365, 185, 79], "600 K": [683, 485, 294, 134], "900 K": [743, 549, 353, 171]}, "second": {"300 K": [541, 344, 157, 78], "600 K": [683, 485, 294, 141], "900 K": [721, 562, 367, 192]}, "third": {"300 K": [563, 366, 181, 57], "600 K": [648, 450, 258, 114], "900 K": [698, 524, 330, 159]}}, "conductivity_over_relaxation_time_1e18_per_ohm_m_s": {"300 K": [0.022, 0.22, 2.1, 15], "600 K": [0.017, 0.17, 1.6, 12], "900 K": [0.012, 0.12, 1.2, 10]}, "conductivity_over_relaxation_time_by_axis_1e18_per_ohm_m_s": {"best conducting": {"300 K": [0.029, 0.29, 2.8, 23], "600 K": [0.023, 0.23, 2.3, 19], "900 K": [0.018, 0.18, 1.7, 15]}, "second": {"300 K": [0.02, 0.2, 1.8, 13], "600 K": [0.014, 0.14, 1.3, 11], "900 K": [0.011, 0.11, 1.0, 9.1]}, "third": {"300 K": [0.017, 0.17, 1.7, 8.5], "600 K": [0.013, 0.13, 1.2, 7.4], "900 K": [0.0086, 0.084, 0.81, 6.1]}}, "undoped_seebeck_coefficient_microvolt_per_K": {"600 K": -555, "900 K": -418}, "undoped_seebeck_coefficient_with_scattering_by_density_of_states_microvolt_per_K": {"600 K": -804, "900 K": -563}, "undoped_seebeck_coefficient_by_axis_microvolt_per_K": {"best conducting": {"600 K": -881, "900 K": -656}, "second": {"600 K": -618, "900 K": -446}, "third": {"600 K": null, "900 K": null}}, "undoped_conductivity_over_relaxation_time_1e18_per_ohm_m_s": {"600 K": 2e-05, "900 K": 0.0028}, "undoped_conductivity_over_relaxation_time_by_axis_1e18_per_ohm_m_s": {"best conducting": {"600 K": 2.8e-05, "900 K": 0.0043}, "second": {"600 K": 2.1e-05, "900 K": 0.0027}, "third": {"600 K": null, "900 K": null}}, "undoped_carriers_of_each_sign_per_cm3": {"600 K": 330000000000000.0, "900 K": 6.1e+16}, "fermi_level_below_the_valence_band_top_eV": {"300 K": [-0.1, -0.04, 0.03, 0.16], "600 K": [-0.28, -0.16, -0.03, 0.13], "900 K": [-0.48, -0.3, -0.12, 0.08]}, "conductivity_mass_in_electron_masses": {"300 K": [1.3, 1.3, 1.4, 1.9], "600 K": [1.7, 1.7, 1.8, 2.3], "900 K": [2.3, 2.3, 2.3, 2.8]}, "seebeck_mass_in_electron_masses": {"300 K": [1.6, 1.6, 1.7, 2.6], "600 K": [2.0, 2.0, 2.1, 2.6], "900 K": [2.4, 2.4, 2.4, 2.6]}, "highest_power_factor_over_relaxation_time_1e10_W_per_m_K2_s": {"300 K": 8.2, "600 K": 21, "900 K": 31}, "doping_at_that_power_factor_per_cm3": {"300 K": 1e+21, "600 K": 9e+20, "900 K": 1e+21}, "seebeck_coefficient_at_that_power_factor_microvolt_per_K": {"300 K": 75, "600 K": 136, "900 K": 175}, "with_a_coefficient_of_at_least_100_microvolt_per_K": {"highest_power_factor_over_relaxation_time_1e10_W_per_m_K2_s": {"300 K": 7.0}, "doping_at_that_power_factor_per_cm3": {"300 K": 4e+20}, "seebeck_coefficient_at_that_power_factor_microvolt_per_K": {"300 K": 101}}, "gap_of_these_bands_eV": 1.34}, "ground_state": {"method": "r²SCAN+rVV10", "program": "dft", "energy_above_hull_meV_per_atom": 0, "magnetic_order": "none"}, "notes_on_the_results": {"notes": ["The undoped crystal's own electrons and holes change the coefficient by 10 μV/K or more up to 10¹⁸ per cm³ at 900 K, and the second set's often at heavier doping and lower temperature too. Those values hang on the gap, and on giving electrons and holes the same relaxation time. r²SCAN usually makes a gap too narrow. HSE06 gives these bands a gap of 2.22 eV.", "The bands have a gap of 1.34 eV, against a gap of 1.35 eV without spin–orbit coupling.", "Within 0.3 eV of their top, the valence bands have maxima at a point near k = (0.2, 0, 0.44) (2 valleys) and at the zone-boundary point k = (0, 0, 0.5) (one valley, 0.15 eV lower). Here k is in the reciprocal axes of the conventional cell. Valleys with a barrier of under 15 meV between them count as one. Where two bands cross, the interpolation can make the crossing look like a valley.", "The sums count the calculated bands' states within 1.2 eV of the band edges, with BoltzTraP2's limit on the Fermi function's argument (fd._FD_XMAX) set to 60. For the second set, our script finds the mean squared velocity at each energy in bins of 0.005 meV, on up to eight randomly shifted k-meshes.", "BoltzTraP2 interpolated the bands from 3,495 k-points that symmetry leaves distinct, and misses further points near the edges by about 5 meV. The crystal's lattice planes lie up to 8.7 Å apart, so each k-point near a band edge was put on a line of 16 across the zone, at right angles to those planes. As a check, the sums were repeated with lines of half as many, and with a Fourier series that is smoother from one line to the next, each time with other random shifts. That changes the given tables of Seebeck coefficients and conductivities by 4% or less, with a coefficient's size taken as at least 86 μV/K and at most 500. Any that it changes by over 5%, or doesn't give, is null, as is an axis's coefficient wherever its conductivity is. So is any mass or power factor that rests on one, or itself changes by over 10%, or whose best doping isn't settled.", "The undoped values hang on the gap, and the coefficient above all on the assumption that electrons and holes have the same relaxation time. At 600 and 900 K they hold only for a perfect crystal, since a real one's defects can outnumber so few carriers. At 300 K so few carriers cross the gap that they aren't given.", "The highest power factor is sought among the dopings of 10¹⁷ to 10²¹ per cm³ that give the coefficient the carriers' own sign, and leave the Fermi level within 0.5 eV of the gap. At 300 and 900 K it is still rising at one of those limits. At 300 K its coefficient is under 100 μV/K in size, so the carriers' own conduction of heat would leave a poor thermoelectric."]}, "run_times": {"this_property": ["r²SCAN single point, 2 runs (10 atoms): 12 s (60 k-points) and 22 s (225 k-points) on 4 vCPUs (AMD EPYC).", "r²SCAN single point with band energies (10 atoms, 60 k-points, bands at 104 k-points): 7 s on 16 vCPUs (AMD EPYC).", "r²SCAN single point with band energies, 2 runs (10 atoms, 60 k-points): 12 s (bands at 56 k-points) and 12 s (bands at 52 k-points) on 4 vCPUs (AMD EPYC).", "r²SCAN+SOC single point with band energies, 3 runs (10 atoms, 60 k-points): from 17 s (bands at 64 k-points) to 35 s (bands at 187 k-points) on 16 vCPUs (AMD EPYC), summing to 70 s.", "r²SCAN+SOC single point with band energies, 13 runs (10 atoms, 60 k-points): from 42 s to 2.6 min (both of those: bands at 247 k-points) on 16 vCPUs (Intel Xeon), summing to 15 min.", "BoltzTraP2, band interpolation and Boltzmann transport, 3 runs (10 atoms, 10 bands): from 28 s (1,755 irreducible k-points) to 86 s (3,495 irreducible k-points) on 4 vCPUs (AMD EPYC), summing to 3.2 min.", "BoltzTraP2, band interpolation and search for valleys (10 atoms, 10 bands, 292 irreducible k-points): 3 s on 4 vCPUs (Intel Xeon).", "Together these used 4.7 vCPU-hours."]}}